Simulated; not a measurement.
{"formula": "Cd2TeSe", "space_group": "P-4m2", "property": "point defect", "of": {"defect": "V on Cd's site"}, "method": {"name": "HSE06 supercell at one k-point, with the atoms held where r²SCAN+rVV10 left them after a search in PBEsol, and corrected for its size", "program": "VASP 6.6.1, with our DFT code for the band gap and the permittivities, and pydefect 0.10.1 for the correction", "known_error": "Twelve levels of V to Ni in five semiconductors, none an oxide or halide, lay 0.2 eV too near the valence band on average and up to 0.75."}, "notes": ["Charges from +3 to −1 were calculated, in a supercell of 48 atoms whose images lie 11.8 Å apart. There, at one mean-value k-point, away from Γ, VASP relaxed 28 defect structures with PBEsol, and then, with r²SCAN+rVV10, the best at each charge that the defect held. A relaxation stops, often at its first step in the second functional, once it is predicted to gain under 4 meV more in the first or 8 meV in the second, and that gain is counted. One that runs out of steps may have up to 50 meV left. The size correction (after Kumagai and Oba) uses a static permittivity of 10.3 to 10.4 by axis.", "Where V has a partly filled d or f shell, its levels are less sure, since its structures and spins come from semilocal functionals, and a hybrid too can misplace such a shell.", "Only the nearest neighbours are listed, so longer bonds may be left out.", "The remaining notes are on the crystal's structure and ground state.", "Without spin–orbit coupling, a narrow gap in r²SCAN+rVV10 of a compound of Sb, Te, Hg or Tl can be too wide as well as too narrow.", "With spin–orbit coupling a gap in r²SCAN+rVV10 is usually too narrow, so it needn't be nearer the real one than the gap without."], "values": {"host_band_gap_eV": 1.35, "stable_charges": [1, 0], "transition_levels": [{"charges": "+1/0", "above_valence_band_eV": 0.75, "below_conduction_band_eV": 0.6}]}, "structure": {"cell": {"a": 4.47, "c": 6.284}, "sites": [["Cd", "2g", 0, 0.5, 0.2679], ["Te", "1a", 0, 0, 0], ["Se", "1c", 0.5, 0.5, 0.5]], "relaxed_in": "r²SCAN+rVV10", "starting_structure": "a calculated one from the Materials Project"}, "ground_state": {"method": "r²SCAN+rVV10", "program": "our DFT code", "energy_above_hull_meV_per_atom": 15, "magnetic_order": "none"}, "notes_on_the_results": {"notes": ["VASP then ran HSE06 on four of the defect's structures and on the perfect cell, with the atoms held. Those are the states that were stable in r²SCAN or might become so, with any other spin that lay lowest in PBEsol but that neither of the two could hold, and the hybrid hasn't tested any other charge. The valence-band top is the perfect cell's highest level, moved by r²SCAN's step from its k-point to the true top, and the gap of 1.4 eV is HSE06's by our DFT code. These values leave out spin–orbit coupling, which narrows the ground state's gap by 0.22 eV.", "As the Fermi level rises through the gap, the defect's charge goes from +1 to 0. (+1/0) lies 0.75 eV above the valence-band top and 0.60 eV below the conduction-band bottom. No negative state was found to be stable in the gap.", "Counting from the valence-band top, the study from r²SCAN+rVV10's energies, in the same gap, has (+1/0) at 0.91 eV.", "At a charge of +1, with two unpaired electrons and 90% of the atoms' spin on one V, it has 2 Se at 2.44 Å and 2 Te at 2.64 Å, where Cd had 2 Se at 2.67 Å and 2 Te at 2.80 Å. At a charge of 0, with three unpaired electrons and 93% of the atoms' spin on one V, it has 2 Se at 2.54 Å and 2 Te at 2.74 Å, where Cd had 2 Se at 2.67 Å and 2 Te at 2.80 Å.", "In HSE06 some of the charge is in a band at a charge of +2 and −1, so those are left out."]}, "run_times": {"this_property": ["Our DFT code, r²SCAN single point, 2 runs (4 atoms): 7 s (72 k-points) and 9 s (294 k-points) on 4 vCPUs (AMD EPYC).", "Our DFT code, r²SCAN single point with band energies, 3 runs (4 atoms, 245 k-points): from 7 s (bands at 3 k-points) to 16 s (bands at 100 k-points) on 4 vCPUs (AMD EPYC), summing to 33 s.", "Our DFT code, HSE06 single point (4 atoms, 108 k-points): 19 s on 16 vCPUs (AMD EPYC).", "Our DFT code, r²SCAN DFPT Γ-point phonons, permittivity and Born charges with their ground state (4 atoms, 245 k-points, 1,296-point k-mesh for the density and further k-points of its own for the field's response): 25 s on 16 vCPUs (AMD EPYC).", "pydefect, finite-size charge corrections, 31 runs: 1 to 3 s each on 4 vCPUs, summing to 63 s.", "Its runs, timed or not, include those on the perfect crystal, and the semilocal search for the defect's structures."]}}